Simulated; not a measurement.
{"formula": "CsMnMo2O8", "space_group": "C2/m", "property": "altermagnetism and spin splitting", "method": {"name": "r²SCAN+U (U = 1.7 eV on Mn and 2.7 eV on Mo)", "program": "dft", "known_error": "Its classing of a given order agreed with a second analysis for all 137 antiferromagnets in our tests, so it is as sure as the calculated order and structure."}, "notes": ["These values belong to the calculated collinear order, which may well not be the real one, and another order would have others.", "In the calculated order, spins are opposed in half of the Mn–Mn pairs at 5.58 Å and in all at 5.67 Å. The real crystal's pattern can be another.", "The remaining notes are on the crystal's structure and ground state.", "In our tests on oxides, the gap in r²SCAN with a U missed measured ones by 0.5 eV on average, and was about as often too wide as too narrow.", "r²SCAN+U can choose the wrong magnetic order, or give one to a crystal that really has none."], "values": {"is_altermagnet": false, "largest_spin_moment_within_a_sphere_μB": 3.33}, "structure": {"cell": {"a": 9.614, "b": 5.667, "c": 8.423, "beta": 91.5}, "sites": [["Cs", "2a", 0, 0, 0], ["Mn", "2c", 0, 0, 0.5], ["Mo", "4i", 0.3668, 0, 0.6887], ["O", "4i", 0.2198, 0, 0.5646], ["O", "4i", 0.3202, 0, 0.8853], ["O", "8j", 0.0297, 0.2387, 0.3423]], "relaxed_in": "r²SCAN+U (U = 1.7 eV on Mn and 2.7 eV on Mo)", "starting_structure": "a calculated one from the Open Quantum Materials Database"}, "ground_state": {"method": "r²SCAN+U", "program": "dft", "energy_above_hull_meV_per_atom": 4, "magnetic_order": "antiferromagnetic"}, "notes_on_the_results": {"notes": ["It isn't an altermagnet, since a translation takes one spin's atoms to the other's, which makes the two spins' bands the same at every k-point. None of the orders that were searched is one."]}}